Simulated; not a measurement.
{"formula": "La5Pd2Ge2", "space_group": "Cmce", "property": "plasma frequency and Fermi velocity", "method": {"name": "r²SCAN", "program": "The DFT code and BoltzTraP2 26.3.1", "known_error": "In our tests on 28 metals, its plasma frequencies missed the measured ones by 13% in the median and were mostly too high, most of all in the magnets Fe and FeSn, at 1.7 and 2.6 times the measured."}, "notes": ["BoltzTraP2 interpolated the bands from 3762 irreducible k-points. The sums over the Fermi surface are at 300 K, without spin–orbit coupling. The plasma frequency is Drude's, unscreened. All electrons are taken to have one mean free path λ, which isn't calculated. Correlations that make electrons heavier are left out."], "structure": {"cell": {"a": 15.4, "b": 8.036, "c": 8.091}, "sites": [["La", "4a", 0, 0, 0], ["La", "16g", 0.1406, 0.1696, 0.333], ["Pd", "8d", 0.1997, 0, 0], ["Ge", "8f", 0, 0.1272, 0.6256]], "relaxed_in": "r²SCAN", "starting_structure": "a calculated one from the Alexandria database"}, "values": {"plasma_frequency_eV": 1.96, "rms_fermi_velocity_1e5_m_per_s": 2.12, "resistivity_times_mean_free_path_1e-16_ohm_m2": 29.6, "lowest_plasma_frequency_eV": 1.68, "highest_plasma_frequency_eV": 2.2, "resistivity_times_mean_free_path_along_best_axis_1e-16_ohm_m2": 24.6, "resistivity_times_mean_free_path_along_worst_axis_1e-16_ohm_m2": 38.7}, "ground_state": {"method": "r²SCAN", "program": "dft", "energy_above_hull_meV_per_atom": 95, "magnetic_order": "none"}, "notes_on_the_results": {"notes": ["The plasma frequency is 2.20 eV along b, 1.97 along c and 1.68 along a, with a root mean square of 1.96. On their own k-mesh, these sums have 0.91 states per eV and atom at the Fermi level.", "The resistivity times λ is 24.6 × 10⁻¹⁶ Ω m² along b, 28.7 along c and 38.7 along a, with a harmonic mean of 29.6."]}, "run_times": {"this_property": ["r²SCAN single point with band energies, 16 runs (18 atoms, 90 k-points): from 28 s (bands at 36 k-points) to 2.8 min (bands at 320 k-points) on 16 vCPUs, summing to 32 min.", "BoltzTraP2, band interpolation and Boltzmann transport, 5 runs (18 atoms, 10 bands): from 3 s (36 irreducible k-points) to 10 s (1,313 irreducible k-points) on 4 vCPUs (Intel Xeon), summing to 24 s.", "BoltzTraP2, band interpolation and Boltzmann transport (18 atoms, 10 bands, 3,762 irreducible k-points): 31 s on 32 vCPUs (AMD EPYC).", "Together these used 8.7 vCPU-hours."]}}